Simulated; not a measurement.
{"formula": "Sc2Pd2Al3", "space_group": "C2/m", "property": "optical response and colour of a metal", "method": {"name": "r²SCAN", "program": "dft", "known_error": "In our tests on 21 metals, its reflectance near 633 nm missed the measured one by 4 percentage points in the median, but by 19 to 28 in copper, TiN and AuAl₂, and in an earlier test by 38 in VN."}, "notes": ["The spectrum is that of independent particles, without local fields or spin–orbit coupling. The free electrons' damping isn't calculated, but taken as 0.1 eV. The transitions between bands are smeared by 0.1 eV, and their lifetimes, which would smooth peaks and dips, are left out.", "A reflectance is a flat surface's at normal incidence, and the colour is that of its mirror reflection in daylight. They and ε are means over polarisations. The film is free-standing and has that mean ε, and the sunlight is AM1.5G. The sphere is far smaller than the wavelength, and a value for a range is a mean over photon energy.", "The lowest plasmon is taken as the first energy at which ε₁ rises through zero with an ε₂ under 2, or under 5 if that zero is sharp. The strongest peak of energy loss can lie far higher. Over 8 eV ε₁ often grazes zero, so the plasmon can be many eV wide, and another zero could have counted. Its energy hasn't been tested against measurement."], "values": {"unscreened_plasma_energy_of_free_electrons_eV": 4.0, "least_unscreened_plasma_energy_over_polarisations_eV": 2.93, "polarisation_of_plasmon_and_onset": "in the direction in which the crystal conducts best", "lowest_plasmon_eV": 15.09, "interband_onset_eV": null, "reflectance_percent": {"450 nm": 48, "550 nm": 51, "633 nm": 57, "650 nm": 58}, "permittivity_at_633_nm": {"ε1": -5.5, "ε2": 15}, "interband_ε2": {"0.5 eV": 69, "0.75 eV": 45, "1 eV": 39, "1.25 eV": 32, "1.5 eV": 22, "2 eV": 15, "3 eV": 9.0, "5 eV": 9.3}, "plasmonic_quality_−ε1/ε2_at_633_nm": 0.36, "colour_CIELAB": {"L*": 77, "a*": 3, "b*": 4, "C*": 5}, "sunlight_absorbed_by_an_opaque_piece_percent": 39, "daylight_through_a_10_nm_film_percent": 32, "width_of_hyperbolic_range_eV": 0.0, "absorption_of_a_small_sphere_in_water_um2_per_um3": {"400 to 700 nm": 22, "700 to 1350 nm": 5.3}, "mean_interband_ε2_from_800_to_2500_nm": 39}, "structure": {"cell": {"a": 9.578, "b": 4.216, "c": 6.565, "beta": 112.93}, "sites": [["Sc", "4i", 0.3527, 0, 0.2217], ["Pd", "4i", 0.3631, 0, 0.7871], ["Al", "2a", 0, 0, 0], ["Al", "4i", 0.1229, 0, 0.444]], "relaxed_in": "r²SCAN", "starting_structure": "a calculated one from the Alexandria database"}, "ground_state": {"method": "r²SCAN", "program": "dft", "energy_above_hull_meV_per_atom": 46, "magnetic_order": "none"}, "notes_on_the_results": {"notes": ["The free electrons' plasma energy is 4.00 eV (4.5 along b, 4.3 at 6° from a and 2.9 nearly perpendicular to the ab plane). The plasmon is given for light polarised in the direction in which the crystal conducts best. That polarisation's ε₁ first rises through zero at 2.44 eV, but with an ε₂ of 11 that is too damped to count as a plasmon. The lowest zero that is sharp, or has little loss, is the plasmon at 15.09 eV.", "Up to 8 eV, the mean ε₂ of the transitions between bands has a local peak of 11 at 4.4 eV. For light polarised in the direction in which the crystal conducts best, the ε₂ of the transitions between bands is already over 1 at 0.3 eV, the lowest energy that is looked at, so no onset is given. A clear window, in which it stays under 1 just above the plasmon, is looked for only where the plasmon lies under 5 eV.", "At 633 nm, depending on the polarisation, the reflectance runs from 53 to 63%, a contrast of 10 points.", "Between 0.5 and 5 eV, a small sphere of it in water absorbs with its most prominent peak at 3.30 eV, where its cross-section for each volume is 40 μm² per μm³ and ε is −2.1 + 5.9i for the polarisation that absorbs most. By 5 eV that cross-section has risen further, to 56. The sphere's plasmon needs ε₁ near −3.5 and a small ε₂.", "From 2.45 eV to 3.53 eV, ε₁ is negative for one polarisation and positive for another, and that is the widest of several such stretches. But to count as hyperbolic it has to be larger in size than ε₂ in both, and no such range is 0.05 eV wide. Within that stretch it comes nearest at 3.32 eV, where ε is −2.0 + 5.9i at 39° from a and 2.4 + 8.7i along b."]}, "run_times": {"this_property": ["r²SCAN single point with independent-particle optics (7 atoms, 480 k-points, 240-point k-mesh for the optics, 92 bands, k·p interpolation between the k-points): 80 s on 4 vCPUs (AMD EPYC)."]}}